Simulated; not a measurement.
{"formula": "Bi2Se2S", "space_group": "R3m", "property": "point defect", "of": {"defect": "S vacancy"}, "method": {"name": "HSE06 supercell at one k-point, with the atoms held where r²SCAN+rVV10 left them after a search in PBEsol, and corrected for its size", "program": "VASP 6.6.1, with our DFT code for the band gap and the permittivities, our DFT code for the step to the valence-band top, and pydefect 0.10.1 for the correction", "known_error": "Seven anion vacancies' levels were 0.5 eV from measured ones on average. Any check of this hybrid's levels against measurement, here or in the notes, used r²SCAN's step from the supercell's highest filled level to the valence-band top. None was repeated with the hybrid's own step, which is used here. That step is calculated in our DFT code, and is taken to be the same in VASP."}, "notes": ["Charges from +2 to 0 were calculated, in a supercell of 50 atoms whose images lie 10.9 Å apart. There, at one mean-value k-point, away from Γ, VASP relaxed seven defect structures with PBEsol, and then, with r²SCAN+rVV10, the best at each charge that the defect held. A relaxation stops, often at its first step in the second functional, once it is predicted to gain under 4 meV more in the first or 8 meV in the second, and that gain is counted. One that runs out of steps may have up to 50 meV left. The size correction (after Kumagai and Oba) uses a static permittivity of 13 to 83 by axis.", "The remaining notes are on the crystal's structure and ground state.", "The ground state's two gaps alone don't show whether spin–orbit coupling has inverted the bands.", "Without spin–orbit coupling, the gap in r²SCAN+rVV10 of a compound of Pb, Bi or Po can be far wider than the real one, as it is in PbTe and Bi₂Te₃.", "With spin–orbit coupling a gap in r²SCAN+rVV10 is usually too narrow, unless the bands are inverted, so it needn't be nearer the real one than the gap without."], "caution": "Some of these results are doubtful; see the notes after them.", "values": {"host_band_gap_eV": 1.11, "stable_charges": [2, 0], "further_charges_may_be_stable": true, "transition_levels": [{"charges": "+2/0", "above_valence_band_eV": 1.02, "below_conduction_band_eV": 0.09}]}, "structure": {"cell": {"a": 4.104, "c": 28.899}, "sites": [["Bi", "3a", 0, 0, 0], ["Bi", "3a", 0, 0, 0.1981], ["Se", "3a", 0, 0, 0.3876], ["Se", "3a", 0, 0, 0.5985], ["S", "3a", 0, 0, 0.8168]], "relaxed_in": "r²SCAN+rVV10", "starting_structure": "a calculated one from the Open Quantum Materials Database"}, "ground_state": {"method": "r²SCAN+rVV10", "program": "our DFT code", "energy_above_hull_meV_per_atom": 23, "magnetic_order": "none"}, "notes_on_the_results": {"notes": ["VASP then ran HSE06 on three of the defect's structures and on the perfect cell, with the atoms held. Those are the states that were stable in r²SCAN or might become so, and the hybrid hasn't tested any other charge. The valence-band top is the perfect cell's highest level, moved by HSE06's own step from its k-point to the true top, and the gap of 1.1 eV is HSE06's by our DFT code. These values leave out spin–orbit coupling, which narrows the ground state's gap by 0.65 eV. The step from the perfect cell's highest filled level to the valence-band top is 0.24 eV, by two HSE06 runs in our DFT code on r²SCAN+rVV10's structures: the perfect supercell at its one k-point, and the crystal's own cell on a k-mesh. Having only one k-point shifts that level, usually downwards through the exact exchange, and counting the step from it cancels that error.", "As the Fermi level rises through the gap, the defect's charge goes from +2 to 0. (+2/0) lies 1.02 eV above the valence-band top and 0.09 eV below the conduction-band bottom. It takes more than one electron at once, but there the charge +1 lies 0.09 eV higher by a hydrogen-like estimate, so near that a negative U isn't shown. No negative state was found to be stable in the gap.", "Counting from the valence-band top, the study from r²SCAN+rVV10's energies, in the same gap, has (+2/0) at 0.89 eV.", "At a charge of +2, its 3 nearest Bi (at first 2.75 Å away) move about 0.15 Å outwards. At a charge of 0, its 3 nearest Bi (at first 2.75 Å away) move about 0.1 Å inwards.", "No run was made at a negative charge, since the search stops where PBEsol shows no level of the defect's own for more electrons, so such a state isn't ruled out.", "The remaining notes are on the crystal's structure and ground state.", "The crystal lies 23 meV per atom above another structure of this formula, one built by analogy with a form of Bi₂Te₂S, in space group R-3m."]}, "run_times": {"this_property": ["Our DFT code, r²SCAN single point, 2 runs (5 atoms): 7 s (100 k-points) and 9 s (338 k-points) on 4 vCPUs (AMD EPYC).", "Our DFT code, r²SCAN single point with band energies, 2 runs (5 atoms, 200 k-points): 10 s (bands at 7 k-points) and 19 s (bands at 104 k-points) on 4 vCPUs (AMD EPYC).", "Our DFT code, HSE06 single point with band energies (5 atoms, 121 k-points, bands at 5 k-points): 90 s on 16 vCPUs (AMD EPYC).", "Our DFT code, r²SCAN single point with band energies (5 atoms, 144 k-points, bands at 4 k-points): 7 s on 4 vCPUs (AMD EPYC).", "Our DFT code, r²SCAN DFPT Γ-point phonons, permittivity and Born charges with their ground state (5 atoms, 200 k-points, 675-point k-mesh for the density and further k-points of its own for the field's response): 69 s on 16 vCPUs (AMD EPYC).", "pydefect, finite-size charge corrections, 8 runs: 2 to 4 s each on 4 vCPUs, summing to 26 s.", "Our DFT code, HSE06 single point of the perfect supercell for the step to the valence-band top (50 atoms, 1 k-point): 14 s on 16 vCPUs (Intel Xeon).", "Our DFT code, HSE06 single point with band edges for the step to the valence-band top (5 atoms, 147 k-points): 9 s on 16 vCPUs (Intel Xeon).", "Its runs, timed or not, include those on the perfect crystal, and the semilocal search for the defect's structures."]}}